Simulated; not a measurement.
{"formula": "C6H9N3O5S", "space_group": "Cc", "property": "band gap under pressure", "method": {"name": "r²SCAN+rVV10, from cells of slightly less and more volume with the shape and atoms relaxed, at 0 K", "program": "dft", "known_error": "In our tests of r²SCAN on nine mostly stiff crystals without moments, the gap's dE/d ln V was on average 1.0 eV from the measured one and its dE/dP 7 meV per GPa, though a soft crystal's error per GPa can be many times that."}, "notes": ["Its molecules, chains or layers are only weakly bound to one another, so the modulus, and any slope per GPa, is rough.", "The remaining notes are on the crystal's structure and ground state.", "In a crystal of molecules, the gap in r²SCAN+rVV10 was typically 35 to 45% narrower than by G₀W₀ in our tests."], "structure": {"cell": {"a": 14.135, "b": 8.091, "c": 8.401, "beta": 106.39}, "sites": [["C", "4a", 0, 0.004, 0], ["C", "4a", 0.0458, 0.1385, 0.5779], ["C", "4a", 0.0526, 0.1508, 0.021], ["C", "4a", 0.1428, 0.137, 0.6771], ["C", "4a", 0.15, 0.1508, 0.1178], ["C", "4a", 0.1959, 0.0094, 0.1966], ["H", "4a", 0.0176, 0.2634, 0.9631], ["H", "4a", 0.1765, 0.2494, 0.737], ["H", "4a", 0.1809, 0.392, 0.0521], ["H", "4a", 0.2068, 0.3574, 0.2566], ["H", "4a", 0.2719, 0.0139, 0.272], ["H", "4a", 0.2785, 0.2802, 0.146], ["H", "4a", 0.4017, 0.2124, 0.7819], ["H", "4a", 0.4246, 0.4991, 0.422], ["H", "4a", 0.5009, 0.0826, 0.8109], ["O", "4a", 0.0431, 0.4527, 0.6396], ["O", "4a", 0.2089, 0.4197, 0.4435], ["O", "4a", 0.313, 0.3943, 0.6883], ["O", "4a", 0.3261, 0.2364, 0.4869], ["O", "4a", 0.3878, 0.2095, 0.0923], ["N", "4a", 0.2063, 0.3031, 0.1419], ["N", "4a", 0.2841, 0.3484, 0.5404], ["N", "4a", 0.4464, 0.1267, 0.8568], ["S", "4a", 0.4781, 0.1751, 0.0502]], "relaxed_in": "r²SCAN+rVV10", "starting_structure": "a measured one from the Crystallography Open Database"}, "values": {"gap_slope_with_pressure_meV_per_GPa": -56.8, "gap_slope_with_log_volume_eV": 1.16, "least_direct_gap_slope_with_log_volume_eV": 1.11, "hydrostatic_bulk_modulus_GPa": 20.4}, "ground_state": {"method": "r²SCAN+rVV10", "program": "dft", "energy_above_hull_meV_per_atom": 354, "band_gap_eV": 4.14, "magnetic_order": "none"}, "notes_on_the_results": {"notes": ["With 2% less and more volume (steps of 0.02 in ln V), and the shape and atoms relaxed, the pressure changes by +0.43 and −0.39 GPa, which is a bulk modulus of 20.4 GPa. Each 1% of volume changes a by 0.26%, b by 0.02% and c by 0.77%, and the angles too.", "The r²SCAN+rVV10 gap changes by −25 meV when squeezed and by +21 meV when stretched, so dE/d ln V is 1.16 eV and dE/dP is −56.8 meV per GPa.", "The least direct gap changes by −24 meV when squeezed and by +20 meV when stretched, so its dE/d ln V is 1.11 eV and its dE/dP is −54.4 meV per GPa.", "The remaining notes are on the crystal's structure and ground state.", "Another structure of this formula, in space group P2_1/c, made of separate C₆H₉ON₃ and SO₄ groups, lies 155 meV per atom below the crystal."]}, "run_times": {"this_property": ["r²SCAN+rVV10 relaxation in a fixed cell, 9 runs (48 atoms, 98 k-points): from 47 s (1 step) to 2.5 min (9 steps) on 16 vCPUs (Intel Xeon), summing to 15 min.", "r²SCAN+rVV10 single point with band energies, 3 runs (48 atoms, 3×3×3 k-mesh, bands at 43 k-points): 17 to 31 s each on 16 vCPUs (Intel Xeon), summing to 72 s.", "Together these used 4.2 vCPU-hours."]}}